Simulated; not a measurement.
{"formula": "LaTe", "space_group": "P6_3/mmc", "property": "plasma frequency and Fermi velocity", "method": {"name": "r²SCAN+rVV10", "program": "The DFT code and BoltzTraP2 26.3.1", "known_error": "In our tests on 28 metals, its plasma frequencies missed the measured ones by 13% in the median and were mostly too high, most of all in the magnets Fe and FeSn, at 1.7 and 2.6 times the measured."}, "notes": ["BoltzTraP2 interpolated the bands from 336 irreducible k-points. The sums over the Fermi surface are at 300 K, without spin–orbit coupling. The plasma frequency is Drude's, unscreened. All electrons are taken to have one mean free path λ, which isn't calculated. Correlations that make electrons heavier are left out."], "structure": {"cell": {"a": 4.458, "c": 8.017}, "sites": [["La", "2a", 0, 0, 0], ["Te", "2c", "1/3", "2/3", 0.25]], "relaxed_in": "r²SCAN+rVV10", "starting_structure": "a calculated one from the Alexandria database"}, "values": {"plasma_frequency_eV": 3.19, "rms_fermi_velocity_1e5_m_per_s": 4.63, "resistivity_times_mean_free_path_1e-16_ohm_m2": 23.9, "lowest_plasma_frequency_eV": 2.6, "highest_plasma_frequency_eV": 4.13, "resistivity_times_mean_free_path_along_best_axis_1e-16_ohm_m2": 14.2, "resistivity_times_mean_free_path_along_worst_axis_1e-16_ohm_m2": 36.5}, "ground_state": {"method": "r²SCAN+rVV10", "program": "dft", "energy_above_hull_meV_per_atom": 85, "magnetic_order": "none"}, "notes_on_the_results": {"notes": ["The plasma frequency is 2.60 eV in the ab plane and 4.13 along c, with a root mean square of 3.19. On their own k-mesh, these sums have 0.63 states per eV and atom at the Fermi level.", "The resistivity times λ is 36.5 × 10⁻¹⁶ Ω m² in the ab plane and 14.2 along c, with a harmonic mean of 23.9.", "The remaining notes are on the crystal's structure and ground state.", "The crystal lies 85 meV per atom above another structure of this formula, a measured one (COD 4344351) in space group Fm-3m."]}, "run_times": {"this_property": ["r²SCAN+rVV10 single point with band energies, 2 runs (4 atoms, 405 k-points): 6 s (bands at 64 k-points) and 6 s (bands at 135 k-points) on 4 vCPUs (AMD EPYC).", "r²SCAN+rVV10 single point with band energies, 3 runs (4 atoms, 405 k-points): from 6 s (bands at 336 k-points) to 11 s (bands at 320 k-points) on 16 vCPUs, summing to 28 s.", "BoltzTraP2, band interpolation and Boltzmann transport, 3 runs (4 atoms, 5 bands): from 4 s (64 irreducible k-points) to 6 s (135 irreducible k-points) on 4 vCPUs (AMD EPYC), summing to 15 s.", "Together these used 9.3 vCPU-minutes."]}}